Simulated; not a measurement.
{"formula": "BiF4", "space_group": "I4/mmm", "property": "spin–orbit splittings at the band edges", "method": {"name": "r²SCAN with spin–orbit coupling", "program": "dft", "known_error": "In our tests on 11 semiconductors with no atom heavier than tellurium, r²SCAN's split-off energies were typically 5% under the measured ones (in Carrier and Wei, arXiv:cond-mat/0403409), while its gaps are usually too narrow, and its spin splittings have had only one test against measurement (Sakano et al., arXiv:1205.3005)."}, "notes": ["The bands, and so the gap, were made self-consistent with spin–orbit coupling, with no atom moved.", "The crystal has an inversion, which with time reversal keeps every level twofold, so no band's spins are split.", "Coordinates of k are in the reciprocal axes of the conventional cell.", "The remaining notes are on the crystal's structure and ground state.", "The gap of a halide in r²SCAN+rVV10 is typically 25 to 35% too narrow, by our tests."], "structure": {"cell": {"a": 5.336, "c": 10.536}, "sites": [["Bi", "2a", 0, 0, 0], ["Bi", "2b", 0, 0, 0.5], ["F", "16m", 0.2327, 0.2327, 0.1143]], "relaxed_in": "r²SCAN+rVV10", "starting_structure": "a calculated one from the Materials Project"}, "values": {"r²SCAN_gap_without_the_coupling_eV": 1.5, "r²SCAN_gap_with_the_coupling_eV": 1.49, "valence_top_at": "zone-boundary point k = (0.5, 0.5, 0.5)", "conduction_bottom_at": "near k = (0.48, 0, 0.02)", "valence_spin_splitting_meV": 0, "valence_spin_splitting_coefficient_α_eV_Å": 0, "conduction_spin_splitting_meV": 0, "conduction_spin_splitting_coefficient_α_eV_Å": 0}, "ground_state": {"method": "r²SCAN+rVV10", "program": "dft", "energy_above_hull_meV_per_atom": 110, "magnetic_order": "none"}, "notes_on_the_results": {"notes": ["Without the coupling, neither edge is a threefold level that lies clear of the other bands, so no split-off energy is given.", "The remaining notes are on the crystal's structure and ground state.", "Another structure of this formula, one from Alexandria in space group I4_1/amd, lies 46 meV per atom below the crystal."]}, "run_times": {"this_property": ["r²SCAN single point, 2 runs (10 atoms): 5 s (75 k-points) and 8 s (245 k-points) on 4 vCPUs (AMD EPYC).", "r²SCAN single point with band energies, 3 runs (10 atoms, 75 k-points): from 5 s (bands at 10 k-points) to 9 s (bands at 42 k-points) on 4 vCPUs (AMD EPYC), summing to 23 s.", "r²SCAN+SOC single point with band energies (10 atoms, 75 k-points, with a search for the band edges over many further k-points): 10 s on 16 vCPUs (AMD EPYC).", "Together these used 5.1 vCPU-minutes."]}}